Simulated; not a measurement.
{"film": "RuAl", "face": "RuAl(100)", "precursor": "Ru(tmm)(CO)3", "co_reactants": ["AlCl3", "H2"], "abbreviations": {"tmm": "trimethylenemethane, C4H6"}, "about": "A calculated cycle of thermal atomic layer deposition (ALD), in growth on one face of the film itself, so it says nothing of nucleation on another material. Its values are calculated, and use a measurement only where they say so. The precursor and the process may never have been tried, and volatility wasn't calculated. * marks an adsorbed species, (g) a gas and (s) a solid. Formulas show which atoms are joined, and no multiple bonds.", "caveat": "In rev-vdW-DF2's tests of this slab with Cl, CO and an adatom, a finer k-mesh than the energies' moved an energy of adsorption by up to 0.02 eV (0.9%), a wider cell (where the site was the same) by 0.02 eV (0.9%), and more held layers by 0.02 eV (1.2%), where the percentages are of those energies' mean size.", "series": ["Thermal ALD on RuAl(100) with AlCl3 and then H2, in which the metal's precursor changes", "Thermal ALD on RuAl(100) from Ru(tmm)(CO)3, in which the co-reactant changes", "Thermal ALD from Ru(tmm)(CO)3 and AlCl3 and then H2, in which the film or its face changes"], "conditions": "Ru(tmm)(CO)3 at 10 Pa for 2 s, then AlCl3 at 100 Pa for 10 s, then H2 at 100 Pa for 10 s, each followed by 5 s in vacuum. Single AlCl3 units are in equilibrium with larger molecules, which are taken to land as such units with no barrier.", "method": {"slab": "The slab was cut from the crystal at rev-vdW-DF2's lattice (a = 2.993 Å), and is 8.8 Å thick, with its lowest 57% of atoms held and Al outermost. In rev-vdW-DF2 it had the lowest surface energy of 8 endings of 5 low-index faces that aren't polar, each in its smallest cell, at chemical potentials midway between those of the film's equilibria with its two neighbouring solids.", "dft": "Plane-wave PAW DFT in our DFT code. Each adsorbed fragment and each step was calculated alone on a slab about 11 to 14 Å wide. Learned potentials proposed poses and paths, and rev-vdW-DF2 gave the structures and the adsorbates' harmonic vibrations. r²SCAN+rVV10, optB88-vdW and RPBE are single points on those. optB88-vdW is close kin to rev-vdW-DF2, so their agreement shows little. RPBE has no dispersion, and can leave a molecule unbound on those structures, which acts as a false barrier to its landing, so its kinetics means little for bulky precursors.", "network": "The steps were listed by rule: the loss of each ligand, the scissions of small fragments, chosen transfers of H and of ligands, and the ways to volatile products. A step outside that list may be faster. A metal complex or silane that any of our cycles doses is taken only in the pose in which it lands, even where a step makes it on the face. Some have a form that is lower by 0.2 to about 2 eV, so such a step can be far too slow. A larger ligand breaks down only by the one or two routes that a rough search with the learned potential PET-MAD found easiest, and takes H in one order. That choice matters: for one Ru precursor, adding other cycles' carbon fragments cut the growth 7 to 600 times, and the precursor's own deposition thousands of times. The co-reactant by itself runs on all this cycle's steps, which depend on the precursor's ligands, so its own deposit, and whether growth counts as self-limited, can differ greatly between cycles on one face.", "rates": "Harmonic transition-state theory, on the adsorbates' own modes less a saddle's lowest, with those under 50 cm⁻¹ raised to that, and ideal gases with their full entropy. There's no tunnelling, and equivalent paths count once. Diffusion and a molecule's landing in its adsorbed state are assumed to have no barrier. An atom joins or leaves a solid, with no barrier, as a bare adatom. On a flat face a lone one usually lies well above the solid, so the last ligand may leave more easily at a real step or island. A metal atom can also do so with one of the face's O, as at a kink, and in a further run with one halogen. Either can give etching, which may or may not be real. Where DFT's layers of a compound film's own elements, or of Al or Zn, gather into islands, atoms also pass straight between those and the solids, which can speed etching as well as growth, though a step's values are a lone adatom's. Other atoms first have to leave theirs.", "simulation": "Our own mean-field rate equations, with 15 sites a nm² and nothing fitted to measurements, ran from the clean face for up to 100 cycles. Residues can go on building up for thousands, so even a growth that isn't marked as still changing may later fall, or stop. By-products never return, one with a metal, Si or B but no C or H leaves no faster than its vapour pressure in that functional allows (where it isn't also a reactant, and the calculated solids and 100 Pa of O2 can make it up; RPBE's is often many powers of ten above the others', and can give false etching), and the face keeps its structure. In a cycle, residues stay on top and block the face, and a solid that their chemical potentials favour is only noted. The precursor was also run by itself, on the steps that all its cycles on this face share, and once more with its metal's carbides, nitrides, oxides and phosphides free to grow and one atomic layer of the film within reach. Any carbon of its own can also become graphite, with no barrier, in a third such run, and in no other. In those three its own O, and its N except on a nitride, are crowded as its other fragments are. No other solid has a surface of its own, so the model can miss the growth of an oxide that ends a real window. The cycles ended sooner only where they repeated exactly, or were very slow to integrate. Any others are marked as still changing if their deposit varied by over 5% plus 0.005 atoms a nm² in the last 30, unless they swing. A swing's mean can depend on the time steps. The metal and each calculated compound of the film's two elements can grow, with no barrier to nucleation or to mixing, though a bare metal atom reaches a compound only through its pure solid, and one atomic layer of the earlier film can react in each cycle, or in the whole of a reactant's run by itself. Many windows rest on that depth. Bare foreign adatoms that are under 1e-20 a site name no solid, unless the face also holds islands of them, or bare carbon chains. A gas whose solids weren't calculated is assumed to have another halide's vapour pressure: RuCl3 takes RuI3's. In rev-vdW-DF2 at 300 °C, 37 pairs of one metal's like chlorides, bromides and iodides, of which at least one was under 100 Pa, differed by a mean 0.8 powers of ten (6% of the free energy of vaporisation), and Mo's and Rh's fluorides by up to 4.", "crowding": "A fragment's binding weakens as in DFT's layers of it, or of one with the same two or more atoms other than H, and steeply beyond the densest, which a small cell can make too sharp for a large ligand. Any other, and NH3, is raised by the layer's spreading pressure times its van der Waals footprint, and if it's volatile by at most its binding. Any attraction in DFT's layers is left out, unless single atoms gather into islands. A gas with a calculated vapour pressure counts as volatile above 1e-4 Pa, a sharp switch that can itself start or stop the growth. Only this cycle's own layers lend their curves, so another cycle on this face may crowd the same fragment differently. A molecule that may lie on top of the layer takes almost no room, so one that evaporates slowly can pile up past a layer. A metal complex's saddle is raised as its reactants are, and any other by the mean of its two sides. There are no hydrogen bonds between unlike species, so NH3 and H2O are hindered too much. In 5678 of our rev-vdW-DF2 calculations of a fragment or a saddle in a layer of another, made after this rule was chosen, the mean rise was 0.52 eV, and 0.80 eV by this rule, whose mean error was 0.50 eV (77% of the rises' mean size). 40% of those layers were of O, CO, Cl or F, and 75% on pure metals. A full layer can jam, since a step's products need their whole size in it, which can give a false lack of growth. Growth can be very sensitive to those sizes: making one residue 7% smaller cut one cycle's a hundredfold, and giving fragments that differ only in H their own sizes, in place of one, moved some onsets by over 200 K, in several functionals alike. The model also assumes that H crowds only H, that bare metal atoms crowd only each other, that a co-reactant's own O, N, halogen, Si, B, Al or Zn species crowd only each other (but for O beside a halide or oxide precursor), and that all the rest crowd each other. In DFT's layers those groups do crowd each other. The assumption stands in for a real layer's defects and for reactions on top of it, so the groups' amounts can add up to more than a real face holds. One further run has a single group. Where a layer was calculated in two cells, and its lone fragment binds more strongly in the wider one than in the narrower, that gain is left out, as is any smaller repulsion."}, "checks_against_measurements": ["This model missed our pass mark against published processes (70% of each outcome right, and temperatures within 50 K, better than guessing their median and 75% in order). So did an earlier version, whose cases guided its changes. It ran at its own doses, on flat faces, and is fitted to no case, but wasn't built blind to any. Growth counted, self-limited or not, at any temperature that the paper tried, unless one foreign solid stayed favoured. The figures are rev-vdW-DF2's. Its new cases are too few for a pass. Of 6 processes that grew the metal, it grew it in 3, but all of those are just old cases with one more dose. In 6 that grew an oxide or a nitride, it grew no metal, but nothing else either. For 7 precursors, its temperatures of decomposition were a mean 219 K from the published ones (42% of the absolute temperature; +162 K with its sign), or 120 K (23%; +40 K) if their carbon can become graphite, against 85 K for guessing their median. Many of the published ones are only upper bounds, and one is disputed. On the old cases, which are no test of the changes, it grew the metal in 19 of the 24 that did (RPBE in 4, and rev-vdW-DF2 in 2 if every adsorbate crowds every other), and wrongly in 3 of the 11 that didn't. It was off by 78 K (16%; +58 K) in 18 lowest reported temperatures of growth, against 47 K for guessing, and by 267 K (50%; +255 K) in 8 of decomposition, or 126 K (24%; +37 K) with graphite, against 86 K. Temperatures outside 50 to 650 °C count as those ends, and without graphite 9 of the 15 precursors didn't decompose below 650 °C. Most of the processes that grew the metal burn the ligands of Ru, Rh or Ir, and none confirms the model's growth from a chloride, or of a silicide or an aluminide.", "Against the tabulated enthalpies of 26 whole reactions of 12 precursors (halides, carbonyls and RuO₄), for each molecule of precursor, the mean absolute error was 1.57 eV (47% of the mean size) in rev-vdW-DF2, 1.59 (47%) in r²SCAN+rVV10, 1.94 (57%) in optB88-vdW and 1.76 (52%) in RPBE. Every one was too far uphill in every method, so the methods' spread doesn't show this error. VASP repeated three of them in all but RPBE, and was a further 0.05 to 0.36 eV uphill (2% to 13% of the error). In rev-vdW-DF2, 93 differences between them of over 0.3 eV (5.1 on average) were 15% off, and 95% had the right sign. So rev-vdW-DF2 missed our pass mark (0.5 eV and 15%). For 3 that burn two precursors' ligands, the mean absolute error was 5.53 eV (8.9% of the mean size) in rev-vdW-DF2, 4.46 (7.1%) in r²SCAN+rVV10, 5.67 (9.1%) in optB88-vdW and 4.88 (7.8%) in RPBE. So rev-vdW-DF2 missed our pass mark (the same).", "Against 15 barriers of small molecules on Ru, Rh, Ir and NiAl, derived from measurements (three are those of functionals that match molecular beams, one of them RPBE), the mean absolute error was 0.41 eV (46% of the mean size) in rev-vdW-DF2, 0.50 (55%) in r²SCAN+rVV10, 0.35 (39%) in optB88-vdW and 0.16 (18%) in RPBE. On average rev-vdW-DF2 put the 7 from the gas 0.56 eV (77%) too low, the 5 splittings on the surface 0.29 eV (31%) too low and the 3 recombinations 0.28 eV (22%) too high. In rev-vdW-DF2, 29 differences between them of over 0.2 eV (0.87 on average) were 58% off, and 86% had the right sign. So rev-vdW-DF2 missed our pass mark (0.2 eV and 25%, with differences under 50% off and 85% right in sign). RPBE met it. Trends between faces are barely tested. No measured case had a halogen, a precursor or a large ligand, or was on Mo or a silicide.", "Against 9 binding energies of H, O and small molecules on Ru, Rh and Ir, derived from measurements, the mean absolute error was 0.33 eV (29% of the mean size) in rev-vdW-DF2, 0.49 (43%) in r²SCAN+rVV10, 0.33 (29%) in optB88-vdW and 0.29 (25%) in RPBE. In rev-vdW-DF2, all of them were too strong. RPBE's error is mostly that of NH₃ and two alkanes, which it binds too weakly or not at all. In rev-vdW-DF2, 7 differences between them of over 0.2 eV (0.61 on average) were 25% off, and 100% had the right sign. So rev-vdW-DF2 missed our pass mark (0.2 eV and 25%, with differences under 50% off and 85% right in sign). Trends between faces are barely tested. No measured case had a halogen, a precursor or a large ligand, or was on Mo or a compound."], "this_network": {"fragments": 74, "steps": {"with a saddle": 99, "with no saddle on their lowest proposed path": 3, "with an estimated top": 1, "dropped, since a fragment of theirs falls apart by itself": 1}, "layers": 15}, "how_steps_are_given": "Each functional's list is the reaction energy and the barrier (electronic, in eV), and log10 of the rate constant per second at 200, 300 and 400 °C. All are for the bare face, and count from reactants that lie apart, so crowding changes them. A rate is the constant times each reactant's coverage, and a landing's is for one site at its dose's pressure. The bonds and the prefactor are rev-vdW-DF2's, and the prefactor goes with the electronic barrier at 300 °C. The lists of fastest steps rank only scissions, chosen transfers and desorption, and not additions or most other reverse steps, which may be faster.", "cycle": {"simulation": "rev-vdW-DF2's at 375 °C", "outcome": "unlimited growth, with solid C favoured", "its last cycle's balance for each Ru atom, to two figures, without traces but with side reactions, which an endless supply of gas can make huge": "Ru(tmm)(CO)3(g) + 0.046 [AlCl3]2(g) + 1.2 AlCl3(g) + 1.5 H2(g) → 0.96 RuAl(s) + 0.24 AlHCl2(g) + 0.1 AlCl(g) + 0.21 CH3C(CH2)CH3(g) + 0.29 CH3CCH(g) + 0.12 C2H4(g) + C2H2(g) + 3 CO(g) + 3.3 HCl(g)", "route": "One closed route along that cycle's net flows, for one unit of RuAl. Others run beside it, so its net reaction needn't be the balance.", "net": {"reaction": "Ru(tmm)(CO)3(g) + AlCl3(g) + 1/2 H2(g) → RuAl(s) + 2 C2H2(g) + 3 CO(g) + 3 HCl(g)", "electronic energy, and free energy at 200, 300 and 400 °C with each gas at 1 bar, in eV": {"rev-vdW-DF2": [8.74, 4.36, 3.55, 2.74], "r²SCAN+rVV10": [9.22, 4.84, 4.03, 3.22], "optB88-vdW": [8.8, 4.42, 3.62, 2.81], "RPBE": [8.05, 3.67, 2.86, 2.06]}, "agreement": "The functionals agree on the sign at 300 °C, where they differ by up to 1.17 eV, or 33% of its mean size.", "by_other_methods": {"about": "Enthalpy at 298 K, partly from measurement. The gases and the solid's free atoms are in each method, in Gaussians, with rev-vdW-DF2's vibrations. The atoms condense by their elements' measured enthalpies of sublimation (CRC Handbook, 2000), and a compound forms from its elements in rev-vdW-DF2. It has no spin–orbit coupling, whose lowering of a heavy atom would put deposition further downhill. No rate or simulation uses it. Against the tabulated enthalpies of 12 reductions of gaseous halides and oxides by H₂, the mean absolute error was 0.46 eV (20% of the mean size) in ωB97M-V, 0.55 (23%) in ωB97M(2) and 0.35 (15%) in CCSD(T). So ωB97M-V missed our pass mark (0.5 eV and 15%). On the 26 reactions by which the slabs' methods were checked, the mean absolute error was 0.72 eV (21% of the mean size) in ωB97M-V, 0.85 (25%) in ωB97M(2) and 0.32 (9.4%) in CCSD(T). On the 3 that burn ligands, the mean absolute error was 1.68 eV (2.7% of the mean size) in ωB97M-V, 1.68 (2.7%) in ωB97M(2) and 0.32 (2.1%) in CCSD(T) (on the 1 that gave a value). No scored case had Rh or Ir.", "enthalpy_at_25_°C_eV": {"CCSD(T)": 7.27, "ωB97M-V": 6.92, "ωB97M(2)": 7.75}}}, "doses": [{"dose": "Ru(tmm)(CO)3", "sum": "Ru(tmm)(CO)3(g) → Ru(s) + tmm* + 3 CO(g)", "steps": [{"step": "Ru(tmm)(CO)3(g) → Ru(tmm)(CO)3*", "rev-vdW-DF2": [-1.53, 0.0, 3.7, 3.7, 3.6], "r²SCAN+rVV10": [-1.53, 0.0, 3.7, 3.7, 3.6], "optB88-vdW": [-1.71, 0.0, 3.7, 3.7, 3.6], "RPBE": [-0.26, 0.0, 1.3, 0.9, 0.7]}, {"step": "Ru(tmm)(CO)3* → Ru(CO)3* + tmm*", "note": "Its top is the highest of several saddles.", "rev-vdW-DF2": [-2.79, 0.27, 10.2, 10.7, 11.0], "r²SCAN+rVV10": [-2.73, 0.34, 9.4, 10.0, 10.5], "optB88-vdW": [-2.75, 0.27, 10.1, 10.6, 11.0], "RPBE": [-2.91, 0.3, 9.8, 10.4, 10.8], "bonds_at_the_saddle": "Ru–C 2.21 Å", "log10_prefactor": 13.0}, {"step": "Ru(CO)3* → Ru(CO)2* + CO*", "rev-vdW-DF2": [0.96, 1.55, -3.7, -0.9, 1.1], "r²SCAN+rVV10": [1.18, 1.76, -6.0, -2.8, -0.6], "optB88-vdW": [0.87, 1.52, -3.4, -0.7, 1.2], "RPBE": [0.83, 1.77, -6.1, -2.9, -0.6], "bonds_at_the_saddle": "Ru–C 3.48 Å", "log10_prefactor": 12.7}, {"step": "Ru(CO)2* + tmm* → Ru(tmm)(CO)2*", "rev-vdW-DF2": [0.29, 0.62, 6.4, 7.5, 8.3], "r²SCAN+rVV10": [0.16, 0.49, 7.7, 8.6, 9.2], "optB88-vdW": [0.34, 0.66, 6.0, 7.2, 8.0], "RPBE": [0.54, 0.81, 4.3, 5.8, 6.8], "bonds_at_the_saddle": "Ru–C 2.85 Å", "log10_prefactor": 13.0}, {"step": "Ru(tmm)(CO)2* → Ru(tmm)(CO)* + CO*", "rev-vdW-DF2": [1.07, 1.44, -3.1, -0.4, 1.4], "r²SCAN+rVV10": [1.0, 1.43, -2.9, -0.3, 1.5], "optB88-vdW": [1.14, 1.34, -2.1, 0.4, 2.1], "RPBE": [0.96, 1.56, -4.4, -1.5, 0.5], "bonds_at_the_saddle": "Ru–C 2.77 Å", "log10_prefactor": 12.2}, {"step": "Ru(tmm)(CO)* → Ru(tmm)* + CO*", "rev-vdW-DF2": [1.4, 1.48, -3.1, -0.4, 1.6], "r²SCAN+rVV10": [1.55, 1.55, -3.9, -1.0, 1.1], "optB88-vdW": [1.32, 1.47, -3.0, -0.3, 1.7], "RPBE": [1.22, 1.6, -4.4, -1.4, 0.7], "bonds_at_the_saddle": "Ru–C 2.44 Å", "log10_prefactor": 12.7}, {"step": "Ru(tmm)* → Ru* + tmm*", "rev-vdW-DF2": [0.1, 1.64, -5.1, -2.2, -0.1], "r²SCAN+rVV10": [0.43, 1.86, -7.4, -4.1, -1.7], "optB88-vdW": [-0.08, 1.46, -3.2, -0.6, 1.3], "RPBE": [0.01, 1.68, -5.5, -2.5, -0.4], "bonds_at_the_saddle": "Ru–C 3.27 Å", "log10_prefactor": 12.3}, {"step": "CO* → CO(g)", "times": "3", "rev-vdW-DF2": [0.86, 0.86, 6.8, 8.2, 9.2], "r²SCAN+rVV10": [0.86, 0.86, 6.7, 8.2, 9.1], "optB88-vdW": [0.88, 0.88, 6.6, 8.0, 9.0], "RPBE": [0.59, 0.59, 9.6, 10.5, 11.1], "log10_prefactor": 15.7}, {"step": "Ru* → Ru(s)", "reaction_energy_eV": {"rev-vdW-DF2": -1.54, "r²SCAN+rVV10": -1.83, "optB88-vdW": -1.37, "RPBE": -1.11}}]}, {"dose": "AlCl3", "sum": "Ru(s) + AlCl3(g) + tmm* → RuAl(s) + 5/4 C2H2(g) + 1/2 CHCC* + 3 HCl(g)", "steps": [{"step": "tmm* → CH2C(CH)CH2* + H*", "rev-vdW-DF2": [0.74, 1.56, -2.1, 0.5, 2.4], "r²SCAN+rVV10": [0.96, 1.58, -2.4, 0.3, 2.2], "optB88-vdW": [0.68, 1.64, -3.0, -0.2, 1.8], "RPBE": [0.78, 1.68, -3.4, -0.6, 1.4], "bonds_at_the_saddle": "C–H 1.42 Å", "log10_prefactor": 14.2}, {"step": "AlCl3(g) → AlCl3*", "rev-vdW-DF2": [-2.54, 0.0, 4.0, 4.7, 4.8], "r²SCAN+rVV10": [-2.66, 0.0, 3.1, 4.2, 4.7], "optB88-vdW": [-2.57, 0.0, 3.8, 4.7, 4.8], "RPBE": [-1.67, 0.0, 4.8, 4.8, 4.8]}, {"step": "CH2C(CH)CH2* → CH2C(C)CH2* + H*", "rev-vdW-DF2": [0.48, 1.3, 0.2, 2.5, 4.0], "r²SCAN+rVV10": [0.59, 1.29, 0.3, 2.5, 4.1], "optB88-vdW": [0.44, 1.35, -0.3, 2.0, 3.6], "RPBE": [0.51, 1.43, -1.2, 1.3, 3.0], "bonds_at_the_saddle": "C–H 2.03 Å", "log10_prefactor": 13.9}, {"step": "CH2C(C)CH2* → CH2C(C)CH* + H*", "rev-vdW-DF2": [1.47, 1.87, -5.0, -1.8, 0.4], "r²SCAN+rVV10": [1.7, 1.94, -5.7, -2.4, -0.1], "optB88-vdW": [1.45, 1.94, -5.7, -2.4, -0.1], "RPBE": [1.54, 1.98, -6.2, -2.8, -0.4], "bonds_at_the_saddle": "C–H 1.60 Å", "log10_prefactor": 14.7}, {"step": "AlCl3* → AlCl2* + Cl*", "note": "Its lowest proposed path had no saddle. Any further barrier is the height of a pose on that path over the lowest one.", "rev-vdW-DF2": [0.51, 0.57, 7.9, 9.0, 9.8], "r²SCAN+rVV10": [0.65, 0.69, 6.6, 8.0, 8.9], "optB88-vdW": [0.47, 0.54, 8.1, 9.2, 10.0], "RPBE": [0.34, 0.51, 8.5, 9.5, 10.2], "log10_prefactor": 14.0}, {"step": "CH2C(C)CH* → CH2CC* + CH*", "rev-vdW-DF2": [0.21, 1.28, 1.2, 3.5, 5.1], "r²SCAN+rVV10": [0.22, 1.2, 2.0, 4.1, 5.7], "optB88-vdW": [0.18, 1.32, 0.7, 3.1, 4.7], "RPBE": [0.1, 1.27, 1.3, 3.5, 5.1], "bonds_at_the_saddle": "C–C 2.18 Å", "log10_prefactor": 14.7}, {"step": "AlCl2* → AlCl* + Cl*", "rev-vdW-DF2": [0.1, 0.34, 9.3, 9.9, 10.3], "r²SCAN+rVV10": [0.47, 0.72, 5.2, 6.6, 7.5], "optB88-vdW": [0.07, 0.32, 9.5, 10.1, 10.5], "RPBE": [0.06, 0.41, 8.5, 9.2, 9.8], "bonds_at_the_saddle": "Al–Cl 3.56 Å", "log10_prefactor": 12.9}, {"step": "CH2CC* → CHCC* + H*", "rev-vdW-DF2": [0.4, 1.36, 0.9, 3.2, 4.8], "r²SCAN+rVV10": [0.53, 1.24, 2.2, 4.2, 5.7], "optB88-vdW": [0.26, 1.41, 0.3, 2.7, 4.4], "RPBE": [0.27, 1.41, 0.4, 2.8, 4.4], "bonds_at_the_saddle": "C–H 1.52 Å", "log10_prefactor": 15.1}, {"step": "CHCC* → C2* + CH*", "times": "1/2", "rev-vdW-DF2": [0.93, 1.91, -6.5, -3.1, -0.6], "r²SCAN+rVV10": [0.76, 1.86, -5.9, -2.6, -0.2], "optB88-vdW": [1.01, 2.05, -8.0, -4.3, -1.7], "RPBE": [1.07, 2.18, -9.3, -5.4, -2.6], "bonds_at_the_saddle": "C–C 2.02 Å", "log10_prefactor": 13.8}, {"step": "AlCl* → Al* + Cl*", "rev-vdW-DF2": [-0.1, 0.23, 10.2, 10.6, 10.9], "r²SCAN+rVV10": [-0.08, 0.33, 9.1, 9.7, 10.1], "optB88-vdW": [-0.11, 0.18, 10.7, 11.0, 11.2], "RPBE": [-0.24, 0.22, 10.2, 10.6, 10.9], "bonds_at_the_saddle": "Al–Cl 3.65 Å", "log10_prefactor": 12.6}, {"step": "C2* + H* → CHC*", "times": "1/2", "rev-vdW-DF2": [-0.29, 0.4, 8.3, 9.1, 9.6], "r²SCAN+rVV10": [-0.27, 0.42, 8.1, 8.9, 9.4], "optB88-vdW": [-0.2, 0.44, 7.9, 8.7, 9.3], "RPBE": [-0.33, 0.47, 7.5, 8.4, 9.0], "bonds_at_the_saddle": "C–H 1.88 Å", "log10_prefactor": 12.5}, {"step": "CHC* + H* → C2H2*", "times": "1/2", "rev-vdW-DF2": [-0.5, 0.52, 7.7, 8.7, 9.4], "r²SCAN+rVV10": [-0.53, 0.35, 9.5, 10.1, 10.6], "optB88-vdW": [-0.55, 0.61, 6.7, 7.8, 8.6], "RPBE": [-0.64, 0.63, 6.5, 7.7, 8.5], "bonds_at_the_saddle": "C–H 1.79 Å", "log10_prefactor": 13.2}, {"step": "Ru(s) + Al* → RuAl(s)", "reaction_energy_eV": {"rev-vdW-DF2": -2.03, "r²SCAN+rVV10": -2.45, "optB88-vdW": -1.98, "RPBE": -2.0}}, {"step": "2 CH* → C2H2*", "times": "3/4", "rev-vdW-DF2": [-0.87, 0.91, 2.8, 4.5, 5.7], "r²SCAN+rVV10": [-0.76, 0.92, 2.6, 4.4, 5.6], "optB88-vdW": [-1.01, 0.93, 2.5, 4.3, 5.5], "RPBE": [-1.04, 1.05, 1.2, 3.2, 4.6], "bonds_at_the_saddle": "C–C 2.32 Å", "log10_prefactor": 12.5}, {"step": "C2H2* → C2H2(g)", "times": "5/4", "rev-vdW-DF2": [1.75, 1.75, -1.6, 1.5, 3.7], "r²SCAN+rVV10": [1.64, 1.64, -0.4, 2.5, 4.6], "optB88-vdW": [1.84, 1.84, -2.5, 0.8, 3.1], "RPBE": [1.39, 1.39, 2.2, 4.7, 6.4], "log10_prefactor": 17.0}, {"step": "Cl* + H* → HCl*", "times": "3", "note": "Its lowest proposed path had no saddle. Any further barrier is the height of a pose on that path over the lowest one.", "rev-vdW-DF2": [1.83, 1.98, -6.9, -3.0, -0.3], "r²SCAN+rVV10": [1.73, 1.88, -5.8, -2.2, 0.4], "optB88-vdW": [1.97, 2.11, -8.3, -4.2, -1.3], "RPBE": [1.82, 1.9, -6.0, -2.3, 0.3], "log10_prefactor": 14.4}, {"step": "HCl* → HCl(g)", "times": "3", "rev-vdW-DF2": [0.3, 0.3, 11.2, 11.7, 12.0], "r²SCAN+rVV10": [0.3, 0.3, 11.2, 11.6, 12.0], "optB88-vdW": [0.31, 0.31, 11.1, 11.5, 11.9], "RPBE": [0.05, 0.05, 13.0, 13.1, 13.1], "log10_prefactor": 14.3}]}, {"dose": "H2", "sum": "1/2 CHCC* + 1/2 H2(g) → 3/4 C2H2(g)", "steps": [{"step": "CHCC* → C2* + CH*", "times": "1/2", "values": "as above"}, {"step": "H2(g) → H2*", "times": "1/2", "rev-vdW-DF2": [-0.05, 0.0, 5.8, 5.7, 5.7], "r²SCAN+rVV10": [-0.04, 0.0, 5.8, 5.7, 5.7], "optB88-vdW": [-0.06, 0.0, 5.8, 5.7, 5.7], "RPBE": [0.01, 0.01, 5.8, 5.7, 5.7]}, {"step": "H2* → 2 H*", "times": "1/2", "rev-vdW-DF2": [-0.34, 0.86, 1.5, 2.9, 3.9], "r²SCAN+rVV10": [-0.15, 0.84, 1.6, 3.0, 4.0], "optB88-vdW": [-0.44, 0.91, 0.9, 2.4, 3.4], "RPBE": [-0.33, 0.98, 0.2, 1.8, 3.0], "bonds_at_the_saddle": "H–H 1.11 Å", "log10_prefactor": 10.4}, {"step": "C2* + H* → CHC*", "times": "1/2", "values": "as above"}, {"step": "CHC* + H* → C2H2*", "times": "1/2", "values": "as above"}, {"step": "2 CH* → C2H2*", "times": "1/4", "values": "as above"}, {"step": "C2H2* → C2H2(g)", "times": "3/4", "values": "as above"}]}]}, "competing_reactions": {"fastest_steps_of_each_reactant_and_ligand": {"Ru(tmm)(CO)3*": [{"step": "Ru(tmm)(CO)3* → Ru(CO)3* + tmm*", "values": "as above"}, {"step": "Ru(tmm)(CO)3* → Ru(tmm)(CO)2* + CO*", "note": "Its top is the highest of several saddles.", "rev-vdW-DF2": [-1.54, 0.36, 8.5, 9.1, 9.5], "r²SCAN+rVV10": [-1.4, 0.45, 7.6, 8.4, 8.9], "optB88-vdW": [-1.54, 0.46, 7.5, 8.2, 8.8], "RPBE": [-1.54, 0.76, 4.3, 5.6, 6.6], "bonds_at_the_saddle": "Ru–C 2.58 Å", "log10_prefactor": 12.3}, {"step": "Ru(tmm)(CO)3* → Ru(tmm)(CO)3(g)", "rev-vdW-DF2": [1.53, 1.53, 1.8, 4.6, 6.5], "r²SCAN+rVV10": [1.53, 1.53, 1.8, 4.6, 6.5], "optB88-vdW": [1.71, 1.71, 0.0, 3.1, 5.2], "RPBE": [0.26, 0.26, 13.0, 13.1, 13.1], "log10_prefactor": 18.1}], "AlCl3*": [{"step": "AlCl3* → AlCl2* + Cl*", "values": "as above"}, {"step": "AlCl3* → AlCl3(g)", "rev-vdW-DF2": [2.54, 2.54, -9.3, -4.8, -1.6], "r²SCAN+rVV10": [2.66, 2.66, -10.5, -5.8, -2.5], "optB88-vdW": [2.57, 2.57, -9.6, -5.0, -1.9], "RPBE": [1.67, 1.67, 0.0, 2.9, 4.9], "log10_prefactor": 17.6}], "H2*": [{"step": "H2* → H2(g)", "rev-vdW-DF2": [0.05, 0.05, 11.7, 11.7, 11.6], "r²SCAN+rVV10": [0.04, 0.04, 11.8, 11.7, 11.6], "optB88-vdW": [0.06, 0.06, 11.6, 11.6, 11.5], "RPBE": [-0.01, 0.0, 12.3, 12.1, 12.0], "log10_prefactor": 12.1}, {"step": "H2* → 2 H*", "values": "as above"}], "tmm*": [{"step": "tmm* → CH2C(CH)CH2* + H*", "values": "as above"}], "CO*": [{"step": "CO* → CO(g)", "values": "as above"}, {"step": "CO* → C* + O*", "rev-vdW-DF2": [-0.47, 0.68, 4.5, 5.7, 6.5], "r²SCAN+rVV10": [-0.29, 0.87, 2.5, 4.0, 5.1], "optB88-vdW": [-0.59, 0.61, 5.3, 6.3, 7.0], "RPBE": [-0.27, 1.0, 1.1, 2.9, 4.1], "bonds_at_the_saddle": "C–O 2.13 Å", "log10_prefactor": 11.7}]}, "the_precursor_alone": {"about": "One dose and purge of the precursor on the clean face at 400 °C, in rev-vdW-DF2's simulation.", "gases_given_off_less_taken_up_per_nm2": {"CO(g)": 3.6, "Ru(tmm)(CO)3(g)": -2.0, "H2(g)": 0.6, "C2H2(g)": 0.041, "CH3C(CH2)CH3(g)": 0.018, "CH3CCH(g)": 0.0053}, "left_on_each_nm2": {"tmm*": 1.2, "Ru(CO)2*": 1.1, "CH2C(C)CH2*": 0.47, "CH2C(CH)CH2*": 0.18}, "one_of_its_routes": "Ru(tmm)(CO)3(g) → Ru(CO)2* + tmm* + CO(g)", "steps": [{"step": "Ru(tmm)(CO)3(g) → Ru(tmm)(CO)3*", "values": "as above"}, {"step": "Ru(tmm)(CO)3* → Ru(CO)3* + tmm*", "values": "as above"}, {"step": "Ru(CO)3* → Ru(CO)2* + CO*", "values": "as above"}, {"step": "CO* → CO(g)", "values": "as above"}]}, "by_thermodynamics": {"about": "Each reactant's most favourable overall reaction by itself or with the film, whatever its rate, among the calculated solids and this network's gases, by rev-vdW-DF2's free energy at 300 °C.", "Ru(tmm)(CO)3": {"reaction": "2 RuAl(s) + Ru(tmm)(CO)3(g) → Al2O3(s) + 3 Ru(s) + 11/2 C(s) + 3/2 CH4(g)", "electronic energy, and free energy at 200, 300 and 400 °C with each gas at 1 bar, in eV": {"rev-vdW-DF2": [-11.11, -10.55, -10.43, -10.3], "r²SCAN+rVV10": [-11.76, -11.2, -11.08, -10.95], "optB88-vdW": [-11.56, -11.0, -10.88, -10.75], "RPBE": [-7.97, -7.41, -7.29, -7.16]}, "agreement": "The functionals agree on the sign at 300 °C, where they differ by up to 3.79 eV, or 38% of its mean size."}, "AlCl3": {"reaction": "AlCl3(g) → 1/2 [AlCl3]2(g)", "electronic energy, and free energy at 200, 300 and 400 °C with each gas at 1 bar, in eV": {"rev-vdW-DF2": [-0.63, -0.22, -0.14, -0.06], "r²SCAN+rVV10": [-0.72, -0.3, -0.23, -0.15], "optB88-vdW": [-0.65, -0.24, -0.16, -0.08], "RPBE": [-0.46, -0.05, 0.03, 0.11]}, "agreement": "The functionals disagree on the sign at 300 °C, where they differ by up to 0.26 eV, or 186% of its mean size."}, "H2": "none"}, "decomposition_in_the_gas": {"method": "Single points in Gaussian bases in our DFT code, on PBE0-D3(BJ) structures, for the single steps that a search with the learned potential OrbMol-v2 found likeliest. Saddles have transition-state theory's rates, and bonds that break without one a ceiling, from rejoining at every collision. The rates are for 10 Pa of the vapour in 100 Pa of N2, and are forward ones alone, so less is lost where the products rejoin. Surfaces, chains and routes of several steps aren't counted, and can be far faster. Against 5 measured rates of silanes' and aluminium alkyls' eliminations at high pressure, the rates were off by a mean factor of 18.1 in ωB97M-V, 19.8 in PBE0-D3(BJ) and 86.0 in r²SCAN-D4. As free-energy barriers, in ωB97M-V, 8 differences between them of over 0.2 eV (0.68 on average) were 29% off, and 100% had the right sign. So ωB97M-V missed our pass mark (tenfold, with differences under 50% off and 85% right in sign). No transition metal's rate was checked, nor the slowing at low pressure. These rates aren't in the simulation.", "Ru(tmm)(CO)3": {"fastest_at_400_°C": "Ru(tmm)(CO)3 → Ru(tmm)(CO)2 + CO", "log10 of a ceiling on the calculated channels' forward rate per second at 200, 300 and 400 °C": {"ωB97M-V": [-0.9, 2.5, 4.6], "PBE0-D3(BJ)": [-3.2, 0.6, 3.2], "r²SCAN-D4": [-3.7, 0.2, 2.9], "ωB97M(2)": [-2.6, 1.1, 3.6], "CCSD(T)": [-1.5, 2.0, 4.3]}}, "AlCl3": {"fastest_at_400_°C": "AlCl3 → AlCl2 + Cl", "log10 of a ceiling on the calculated channels' forward rate per second at 200, 300 and 400 °C": {"ωB97M-V": [-40.4, -30.4, -24.0], "PBE0-D3(BJ)": [-38.6, -28.8, -22.6], "r²SCAN-D4": [-38.8, -29.1, -22.9], "ωB97M(2)": [-39.3, -29.6, -23.4], "CCSD(T)": [-39.3, -29.6, -23.4]}, "notes_on_the_results": {"doubts": ["The splitting of Al2Cl6 isn't counted as decomposition. In ωB97M-V, 0.134% of the formula units in 10 Pa are single AlCl3 at 100 °C, and 99.8% at 400 °C. The total lacks their reactions with each other, and the oligomers' own channels."]}}, "H2": {"fastest_at_400_°C": "H2 → 2 H", "log10 of a ceiling on the calculated channels' forward rate per second at 200, 300 and 400 °C": {"ωB97M-V": [-39.8, -31.6, -25.8], "PBE0-D3(BJ)": [-38.0, -30.1, -24.5], "r²SCAN-D4": [-39.4, -31.3, -25.6], "ωB97M(2)": [-39.8, -31.6, -25.8], "CCSD(T)": [-40.2, -31.9, -26.1]}}}}, "simulated_growth": {"about": "Simulated every 25 °C. Growth is the metal's atoms a nm² in the last cycle, and counts from 0.15. It's unlimited, as in chemical vapour deposition, if it's over 30 or if a dose of the precursor by itself still deposits over a quarter as much after 200 to 1,900 s of it, on the shared steps, which lack any traps or routes that this cycle's add. That deposit may then still be changing, by tenfold or more. What one reactant deposits otherwise is named at about that share, and etching is a net loss of the metal. Such rates assume an endless supply of gas. Self-limited growth needn't be saturated, since the cycle may clear the residues that stop a reactant by itself. A window is where growth is self-limited, the metal's share of the deposit is within 9 at.% of the film's, the precursor doesn't go on depositing with its residues, and no foreign solid is named. One is named only if it's favoured at the end of every dose (in unlimited growth, of the precursor's), among the elements and the incomplete set of compounds, nearly all binary, that were calculated. The face also has to hold over one atom a nm² of each of its foreign elements, even if only in whole ligands, so a solid may be favoured within a window too. Of several, the one that gains most for each of its atoms is named, though another may be more stable. All four functionals put every checked deposition from a halide, a carbonyl or RuO4 too far uphill, by about half of its enthalpy's mean size, so a lack of growth, or etching, may be false even where they agree.", "doubt": "Any metal from the precursor by itself grows at this compound face's rates, though it would soon cover the face, so such growth may be false. The precursor's carbon has no sink in the model's main runs, so any that stays shuts the face, and limits the growth by assumption. A lack of deposition by the precursor alone, or a window's upper end, is therefore no sign that it's stable. In the other limit, if its carbon can also become graphite with no barrier, which may be too easy, the precursor alone first goes on depositing at 400 °C in rev-vdW-DF2. Only bare C atoms and chains become graphite, so any other fragments can jam the face, and delay that by over 100 K. No calculated solid limits how fast AlHCl2 can leave, so that volatility is assumed. Growth counts as self-limited at 425 °C in r²SCAN+rVV10, though it's unlimited at a lower temperature. Only thresholds tell the two apart, so it may still rise in step with the dose.", "rev-vdW-DF2": {"outcomes": {"50 to 350 °C": "no growth of RuAl, with solid C favoured", "375 to 400 °C": "unlimited growth, with solid C favoured", "425 to 650 °C": "unlimited growth, off the film's composition, with solid C favoured"}, "°C": [100, 150, 200, 250, 300, 350, 400], "Ru in a cycle": [0, 0, 0, 0.024, 0.041, 0.086, 0.76], "Al in a cycle": [0, 0, 0, 0, 0.011, 0.084, 0.59], "Ru from the precursor alone, with no sink for its carbon": [0, 0, 0, 0, 0.0059, 0.022, 0.25], "Ru from the precursor alone, if its residues can form solids, and its carbon graphite, with no barrier": [0, 0, 0, 0, 0.0059, 0.023, 0.21], "earlier_cycles_that_did_grow_where_the_last_doesn't,_if_ten_or_more": {"300 °C": 12, "325 °C": 11, "350 °C": 10}, "C left in broken ligands by its first dose": [0, 0.0054, 0.028, 0.059, 0.18, 0.76, 2.7], "at_350_°C_where_the_cycles_give_no_growth": {"left_on_each_nm2": {"Cl*": 7.1, "tmm*": 2.5, "CH2C(C)CH2*": 0.2, "CH2C(CH)CH2*": 0.14}, "most_limiting_step": "CH3C(CH2)CH2* + H* → CH3C(CH2)CH3*, in the dose and purge of Ru(tmm)(CO)3. Its barrier on the bare face is 1.31 eV. Made ten times faster both ways, it raises the growth a few cycles later from 0.086 to 0.15, the most of 27 tried that pile up no residue. Over the last 20 of 200 more cycles the mean growth is 0.15 with that haste, and 0.086 without."}}, "r²SCAN+rVV10": {"outcomes": {"50 to 375 °C": "no growth of RuAl, with solid C favoured", "400 °C": "unlimited growth, with solid C favoured", "425 °C": "self-limited growth, off the film's composition, with solid C favoured", "450 to 650 °C": "unlimited growth, off the film's composition, with solid C favoured"}, "°C": [100, 150, 200, 250, 300, 350, 400], "Ru in a cycle": [0, 0, 0, 0, 0.011, 0.038, 0.17], "Al in a cycle": [0, 0, 0, 0, 0, 0.011, 0.17], "Ru from the precursor alone, with no sink for its carbon": [0, 0, 0, 0, 0, 0.021, 0.085], "Ru from the precursor alone, if its residues can form solids, and its carbon graphite, with no barrier": [0, 0, 0, 0, 0, 0.021, 0.061], "C left in broken ligands by its first dose": [0, 0, 0.011, 0.023, 0.052, 0.19, 0.83], "at_375_°C_where_the_cycles_give_no_growth": {"left_on_each_nm2": {"Cl*": 6.6, "tmm*": 2.7, "CH2C(C)CH2*": 0.092}, "most_limiting_step": "H2* → 2 H*, in the dose and purge of H2. Its barrier on the bare face is 0.84 eV. Made ten times faster both ways, it raises the growth a few cycles later from 0.065 to 0.099, the most of 37 tried that pile up no residue. Over the last 20 of 200 more cycles the mean growth is 0.099 with that haste, and 0.065 without."}}, "optB88-vdW": {"outcomes": {"50 to 375 °C": "no growth of RuAl, with solid C favoured", "400 to 425 °C": "self-limited growth, off the film's composition, with solid C favoured", "450 to 650 °C": "unlimited growth, off the film's composition, with solid C favoured"}, "°C": [100, 150, 200, 250, 300, 350, 400], "Ru in a cycle": [0, 0, 0, 0.0071, 0.026, 0.068, 0.33], "Al in a cycle": [0, 0, 0, 0, 0, 0.019, 0.18], "Ru from the precursor alone, with no sink for its carbon": [0, 0, 0, 0.029, 0, 0.012, 0.076], "Ru from the precursor alone, if its residues can form solids, and its carbon graphite, with no barrier": [0, 0, 0, 0.029, 0, 0.013, 0.098], "still_changing_in_the_last_cycle": "225 °C", "earlier_cycles_that_did_grow_where_the_last_doesn't,_if_ten_or_more": {"275 °C": 11, "300 °C": 11}, "C left in broken ligands by its first dose": [0, 0, 0.036, 0.091, 0.2, 0.6, 2.3], "at_375_°C_where_the_cycles_give_no_growth": {"left_on_each_nm2": {"Cl*": 6.7, "tmm*": 1.7, "CHCC*": 0.99, "CH2C(C)CH2*": 0.4}, "most_limiting_step": "CH3C(CH2)CH2* + H* → CH3C(CH2)CH3*, in the dose and purge of Ru(tmm)(CO)3. Its barrier on the bare face is 1.33 eV. Made ten times faster both ways, it raises the growth a few cycles later from 0.12 to 0.2, the most of 28 tried that pile up no residue. Over the last 20 of 200 more cycles the mean growth is 0.2 with that haste, and 0.12 without."}}, "RPBE": {"outcomes": {"50 to 525 °C": "no growth of RuAl, with solid C favoured", "550 to 575 °C": "unlimited growth, off the film's composition, with solid C favoured", "600 to 650 °C": "unlimited growth, off the film's composition"}, "°C": [100, 150, 200, 250, 300, 350, 400], "Ru in a cycle": [0, 0, 0, 0, 0, 0, 0], "Al in a cycle": [0, 0, 0, 0, 0, 0, -0.039], "Ru from the precursor alone, with no sink for its carbon": [0, 0, 0, 0, 0, 0, 0], "Ru from the precursor alone, if its residues can form solids, and its carbon graphite, with no barrier": [0, 0, 0, 0, 0, 0, 0], "where_the_film_loses_almost_only_Al,_which_can't_last": "400 to 425 °C", "C left in broken ligands by its first dose": [0, 0, 0, 0.013, 0.026, 0.07, 0.26], "at_400_°C_where_the_cycles_give_no_growth": {"left_on_each_nm2": {"Cl*": 4.8, "Ru(CO)2*": 2.2, "CHCC*": 0.42, "Ru(CO)*": 0.4}, "most_limiting_step": "None was confirmed. Making Ru(CO)2* → Ru(CO)* + CO* ten times faster both ways raises the growth a few cycles later from 0.0011 to 0.002, the most of 1 tried that pile up no residue, but that gain fades. Over the last 20 of 200 more cycles the mean growth is 0.0081 with that haste, and 0.0064 without. No other step was followed so long."}}, "rev-vdW-DF2, if every adsorbate crowds every other": {"50 to 375 °C": "no growth of RuAl, with solid C favoured", "400 to 650 °C": "unlimited growth, off the film's composition, with solid C favoured"}, "rev-vdW-DF2, if a metal atom can join or leave the film with one halogen, as at a kink": {"50 to 350 °C": "no growth of RuAl, with solid C favoured", "375 to 400 °C": "unlimited growth, with solid C favoured", "425 to 650 °C": "unlimited growth, off the film's composition, with solid C favoured"}}, "one_simulated_cycle": {"about": "Cycle 38 of rev-vdW-DF2's simulation at 375 °C, on each nm². Only the largest amounts are given.", "doses": [{"dose": "Ru(tmm)(CO)3", "gases_given_off_less_taken_up": {"CO(g)": 0.5, "Ru(tmm)(CO)3(g)": -0.18, "H2(g)": 0.11, "HCl(g)": 0.039, "CH3C(CH2)CH3(g)": 0.032, "AlCl3(g)": 0.025, "C2H2(g)": 0.024}, "left_after_its_purge": {"Cl*": 6.2, "tmm*": 2.1, "CH2C(C)CH2*": 0.54, "CH2C(CH)CH2*": 0.23, "CHCC*": 0.083}, "change_in_solids": {"Ru(s)": 0.18, "RuAl(s)": -0.024}}, {"dose": "AlCl3", "gases_given_off_less_taken_up": {"HCl(g)": 0.48, "AlCl3(g)": -0.38, "H2(g)": 0.14, "C2H2(g)": 0.078, "CO(g)": 0.05, "AlHCl2(g)": 0.044, "CH3CCH(g)": 0.022}, "left_after_its_purge": {"Cl*": 6.9, "tmm*": 1.7, "CH2C(C)CH2*": 0.77, "CH2C(CH)CH2*": 0.25, "CHCC*": 0.15}, "change_in_solids": {"RuAl(s)": 0.33, "Ru(s)": -0.31}}, {"dose": "H2", "gases_given_off_less_taken_up": {"H2(g)": -0.52, "AlCl3(g)": 0.14, "HCl(g)": 0.099, "C2H2(g)": 0.086, "C2H4(g)": 0.022, "CH3CCH(g)": 0.02}, "left_after_its_purge": {"Cl*": 6.4, "tmm*": 2.1, "CH2C(C)CH2*": 0.45, "CH2C(CH)CH2*": 0.21, "CHCC*": 0.056}, "change_in_solids": {"Ru(s)": 0.13, "RuAl(s)": -0.13}}]}, "simulated_window_up_to_400_°C": {"rev-vdW-DF2": "none", "r²SCAN+rVV10": "none", "optB88-vdW": "none", "RPBE": "none", "agreement": "No functional has one.", "rev-vdW-DF2, if every adsorbate crowds every other": "none", "rev-vdW-DF2, if a metal atom can join or leave the film with one halogen, as at a kink": "none", "self-limited growth, without the window's other conditions": {"rev-vdW-DF2": "none", "r²SCAN+rVV10": "none", "optB88-vdW": "400 °C", "RPBE": "none"}}}